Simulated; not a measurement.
{"formula": "Na2SrV3O9", "space_group": "P2_1/c", "property": "altermagnetism and spin splitting", "method": {"name": "r²SCAN+U (U = 1 eV on V)", "program": "dft", "known_error": "Its classing of a given order agreed with a second analysis for all 137 antiferromagnets in our tests, so it is as sure as the calculated order and structure."}, "notes": ["The remaining notes are on the crystal's structure and ground state.", "r²SCAN+U can choose the wrong magnetic order, or give one to a crystal that really has none.", "A U can give moments to a compound with one d electron that really has none, as it does the metal SrVO₃, and VO₂, whose ions really pair."], "values": {"is_altermagnet": false, "largest_spin_moment_within_a_sphere_μB": 0.68, "best_other_order_less_best_altermagnet_meV_per_magnetic_atom": -4.2}, "structure": {"cell": {"a": 5.406, "b": 14.864, "c": 10.11, "beta": 97.79}, "sites": [["Na", "4e", 0.2358, 0.2081, 0.03], ["Na", "4e", 0.2486, 0.5659, 0.478], ["Sr", "4e", 0.2592, 0.6138, 0.0295], ["V", "4e", 0.2078, 0.0488, 0.2948], ["V", "4e", 0.2117, 0.7378, 0.7542], ["V", "4e", 0.294, 0.0993, 0.7169], ["O", "4e", 0.0327, 0.0148, 0.6467], ["O", "4e", 0.0368, 0.1918, 0.6718], ["O", "4e", 0.1747, 0.0609, 0.1296], ["O", "4e", 0.188, 0.7174, 0.59], ["O", "4e", 0.2488, 0.1428, 0.3875], ["O", "4e", 0.2471, 0.6515, 0.2765], ["O", "4e", 0.3472, 0.089, 0.8781], ["O", "4e", 0.4784, 0.5138, 0.8503], ["O", "4e", 0.4805, 0.6883, 0.8407]], "relaxed_in": "r²SCAN+U (U = 1 eV on V)", "starting_structure": "a measured one from the Crystallography Open Database"}, "ground_state": {"method": "r²SCAN+U", "program": "dft", "energy_above_hull_meV_per_atom": 0, "magnetic_order": "antiferromagnetic"}, "notes_on_the_results": {"notes": ["In the calculated order, spins are opposed in all of the V3–V3 pairs at 5.41 Å and in none at 5.85 Å. An element's sites are numbered as they come in the structure. The real crystal's pattern can be another.", "It isn't an altermagnet, since a translation takes one spin's atoms to the other's, which makes the two spins' bands the same at every k-point. Of the orders that were searched, the best altermagnet lies 4.2 meV per magnetic atom higher. That compares the best order of each sort on the structure and k-points of the search's rougher runs, and so leaves out what each gains by relaxing."]}}